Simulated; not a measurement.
{"property": "capture of carriers at a defect's level", "host": "monoclinic HfO₂", "formula": "HfO2", "space_group": "P2_1/c", "defect": "W on a site of Hf next to an interstitial H", "symbol": "W_Hf–H_i", "level": "(+2/+1)", "series": ["Capture at the levels of W_Hf–H_i in monoclinic HfO₂", "Capture at the (+2/+1) level of W_Hf in monoclinic HfO₂, alone and with a neighbouring defect", "Capture at the (+2/+1) level of H_i in monoclinic HfO₂, alone and with a neighbouring defect"], "method": "Every value is calculated by DFT, and not measured, in our plane-wave PAW DFT code. Each is under its method's name: the screened hybrid HSE06; DD-r²SCAN, which is r²SCAN with a share of 1/ε∞ = 0.22 of unscreened exact exchange; the middle-range hybrid HISS; or plain r²SCAN, whose gap is too narrow. The cell has 144 sites, on r²SCAN's lattice, with one mean-value k-point and smooth cutoffs centred on 510 eV (HSE06 and HISS) and 540 eV (DD-r²SCAN and r²SCAN). Each charge's start came from a search of many sites, shapes and spins in r²SCAN and HSE06, on an earlier build. HSE06 relaxed those starts. To find two states that a downhill path joins, one charge's structure is then given the other charge and relaxed. Each method relaxed both states at those spins, and followed each along the line through the minima, with closed shells kept unpolarised. Lower electronic states were searched for at both minima's structures, and not at the other points. The points take a looser SCF tolerance than the default, which moved a test's energy by under 0.2 meV. Where the carrier leaves its orbital on the defect, the difference of the two curves is extended as a straight line. Levels have Kumagai and Oba's correction (Phys. Rev. B 89, 195205), and count from that method's own band edges. The ions beyond the cell are added, as a second vibration that a point charge displaces, to the relaxation energies, Huang–Rhys factors, light, barriers and cross-sections. Cross-sections follow Alkauskas, Yan and Van de Walle (Phys. Rev. B 90, 075202), on each method's anharmonic curves. All take HSE06's electron–phonon coupling with the bands within 26 meV of the edge, uncorrected for the cell's charge, and a point charge's Sommerfeld factor at HSE06's harmonic mean mass. That analysis is by our own code. There is no spin–orbit coupling, dispersion term, vibrational entropy or narrowing of the gap by vibrations.", "lab_check": {"result": "This kind missed most of the marks that were set before it was compared with measurements. Only its levels passed. The figures are HSE06's, mostly for Si, Ge and GaN, and no gate oxide or silicon nitride was checked.", "levels": "Passed in HSE06 and DD-r²SCAN, and missed in the other two. 55 of 57 were found, and missed by 0.13 eV on average (10% of the gap), and by up to 0.67. DD-r²SCAN's missed by 0.13, HISS's by 0.18 and r²SCAN's by 0.28. Differences within a host missed by 0.14 eV, which is 90% of their mean size, though those over 0.2 eV had the right sign in 93% of pairs. The only three in oxides (Ga₂O₃ and ZnO) were all about 0.4 eV too shallow (34 to 71% of their depth). HSE06's gaps of GaN and AlN are 8% too narrow, and the other hybrids' 5 to 16% too wide. Oxides' gaps may be further off.", "relaxation_energies": "Missed. 20 were too large by 0.17 eV on average (53% of the measured mean), as an offset and not a factor, and the other hybrids' were larger still. In GaN about 0.07 eV of that comes from how the measured ones are defined. Changes within a host were good to 28%, and those over 0.1 eV had the right sign in 96% of pairs. Ten phonon energies were 37% too low, largely as they leave out the ions beyond the cell.", "light": "Missed. All 16 energies were too low, by 0.45 eV on average (17%; DD-r²SCAN's missed by 12% and HISS's by 11%) and by up to 1.3 in ZnO, though changes over 0.2 eV within a host all had the right sign. Ten widths in GaN were within 11% on average, but their order was unreliable.", "cross_sections": "Missed badly. 30 of 44 got a value. The 16 that release under three times their relaxation energy were off by a median factor of 10, and by up to 10⁵. The other 14 were off by a median factor of about 6,000, and by up to 10¹⁰ or more, nearly all too low, as were all 7 at attractive centres.", "barriers": "Missed. The cross-sections' own had a value for only 11, which missed by 0.02 eV on average, or as much as their size. Of the 16 classical barriers on the curves, 8 were under 0.1 eV, and the rest were 0.12 to 2.3 eV. So a high barrier or a small cross-section here doesn't show that the real capture is slow."}, "known_error": "A random sample, of 69 levels of 25 defects, was repeated in HSE06 in a cell about twice as large, at one k-point. In gaps over 2 eV the levels moved by 0.3% of the gap on average, the relaxation energies by 1.5% of their mean and the barriers by 5% of theirs. In narrower gaps those were 1.3%, 7% and 27%, the last mostly in a few cases. Cross-sections typically moved under twofold, but at worst by over 10⁵ (in Ge). By the later, fuller set of those repeats, about one in nine distances between the minima, and one in seven Huang–Rhys factors, moved by 10% or more. Searching 26 crossings in all coordinates changed their barriers by about 20% of their mean, and lowered 5 by over 0.1 eV. In a small cell, VASP's HSE06 repeated 172 sums of the two relaxation energies to 0.3% of their mean in the wider gaps, and to 0.5% in the narrower. In one more it ended in another electronic state, and was 55% higher. A barrier that rests on an extended curve is rough. Searching 61 defects again, with three times the random moves, found a lower state at 7 of their 183 stable charges (4%).", "definitions": "Q is the mass-weighted distance along the straight line from the higher charge's minimum (x = 0) to the lower's (x = 1). A charge's relaxation energy is its energy at the other's structure above its own minimum. Its phonon energy is from the cell's curvature along Q about that minimum, and its Huang–Rhys factor counts the phonons in its relaxation. A barrier on the curves is the least classical energy at which the two states meet, with the carrier at its band's edge. Tunnelling or a crossing off the line can make a real activation energy far lower, and a repulsive centre's field adds to it. Marcus's is (released − λ)²/4λ, for the mean relaxation energy λ, where the two are within twofold. A capture is inverted if it releases more than the final charge's relaxation energy. Light's energies are vertical ones, between the level and that band's edge. They're given where they lie in the gap and both charges keep the carrier on the defect, and don't show that it glows. A width is at half height, for a Gaussian. It takes one vibration along the line for all those in the cell, and so is narrower than they would give wherever soft and stiff ones both take part. A cross-section is for direct capture by many phonons alone, into one final structure, and is the coefficient over √(3kT/m), with the density-of-states mass. It leaves out capture through excited or hydrogen-like states, other vibrations, Auger capture and light, so a real one can be far larger. The carrier is taken to be in its band, though many oxides trap holes by themselves. A host's atom between the sites, with an empty site beside it, has sometimes just swung aside by about 1 Å, with its bonds whole. A small v is a vacancy.", "notes_with_values_in_HSE06_unless_they_name_another_method": ["In this host HSE06 traps a hole with no defect, about 0.11 eV from its band's edge. So a defect binds one only by as much as its level is deeper than that.", "Some of these results are doubtful; see the notes after them."], "band_gap_eV": {"HSE06": 5.72, "DD-r²SCAN": 6.58, "HISS": 6.58, "r²SCAN": 4.59}, "level_above_valence_band_eV": {"HSE06": 3.29, "DD-r²SCAN": 3.58, "HISS": 3.7, "r²SCAN": 2.61}, "distance_between_the_minima_u½Å": {"HSE06": 1.71, "DD-r²SCAN": 1.72, "HISS": 1.67, "r²SCAN": 1.68}, "longest_move_of_an_atom_Å": {"HSE06": 0.11, "DD-r²SCAN": 0.11, "HISS": 0.11, "r²SCAN": 0.11}, "part_of_each_relaxation_energy_from_ions_beyond_the_cell_eV": 0.28, "states": [{"charge": 2, "net_spin_μB": 1, "structure_in_HSE06": "One H lies between the sites, with 1 O at 0.97 Å. One W lies on a 7-fold site of Hf, with 7 O at 1.92 to 2.19 Å. Those two atoms are 2.95 Å apart.", "relaxation_energy_eV": {"HSE06": 0.97, "DD-r²SCAN": 1.01, "HISS": 1.04, "r²SCAN": 0.9}, "phonon_energy_meV": {"HSE06": 46, "DD-r²SCAN": 47, "HISS": 49, "r²SCAN": 44}, "Huang_Rhys_factor": {"HSE06": 18.0, "DD-r²SCAN": 19.0, "HISS": 19.0, "r²SCAN": 17.0}}, {"charge": 1, "net_spin_μB": 2, "structure_in_HSE06": "One H lies between the sites, with 1 O at 0.97 Å. One W lies on a 7-fold site of Hf, with 7 O at 2.02 to 2.20 Å. Those two atoms are 2.92 Å apart.", "relaxation_energy_eV": {"HSE06": 0.99, "DD-r²SCAN": 1.04, "HISS": 1.08, "r²SCAN": 0.91}, "phonon_energy_meV": {"HSE06": 45, "DD-r²SCAN": 46, "HISS": 48, "r²SCAN": 43}, "Huang_Rhys_factor": {"HSE06": 19.0, "DD-r²SCAN": 20.0, "HISS": 20.0, "r²SCAN": 18.0}}], "electron_capture": {"reaction": "W_Hf–H_i(+2) + e⁻ → W_Hf–H_i(+1)", "centre": "attractive", "energy_released_eV": {"HSE06": 2.43, "DD-r²SCAN": 3.0, "HISS": 2.88, "r²SCAN": 1.98}, "barrier_rests_on_an_extended_curve_in": "DD-r²SCAN and r²SCAN", "Marcus's_barrier_eV": {"HSE06": 0.54, "DD-r²SCAN": 0.95, "HISS": 0.78, "r²SCAN": 0.32}, "emitted_light_eV": {"HSE06": 1.44, "DD-r²SCAN": 1.95, "HISS": 1.8, "r²SCAN": 1.07}, "its_width_at_0_K_eV": {"HSE06": 0.56, "DD-r²SCAN": 0.57, "HISS": 0.59, "r²SCAN": 0.53}, "absorbed_light_that_frees_the_carrier_eV": {"HSE06": 3.4, "DD-r²SCAN": 4.0, "HISS": 3.92, "r²SCAN": 2.88}, "doubts_on_the_cross_section": "An attractive centre often captures much faster through its hydrogen-like states.", "direct_multiphonon_cross_section_at_300_K_cm²": {"HSE06": 1.3e-18, "DD-r²SCAN": 1.2e-21, "HISS": 2.7e-20, "r²SCAN": 5.3e-17}, "its_range_among_the_hybrids_in_decades": 3.0, "in_HSE06": {"coupling_eV_per_u½Å": 0.018, "coupling_taken_at": "W_Hf–H_i(+1)", "Sommerfeld_factor_at_300_K": 21.0, "coefficient_at_300_K_cm³_per_s": 1.2e-11, "cross_section_cm²": {"150 K": 6.2e-19, "450 K": 4.3e-18}, "its_activation_energy_near_300_K_eV": 0.06}}, "hole_capture": {"reaction": "W_Hf–H_i(+1) + h⁺ → W_Hf–H_i(+2)", "centre": "repulsive", "energy_released_eV": {"HSE06": 3.29, "DD-r²SCAN": 3.58, "HISS": 3.7, "r²SCAN": 2.61}, "barrier_rests_on_an_extended_curve_in": "HSE06, DD-r²SCAN, HISS and r²SCAN", "Marcus's_barrier_eV": {"HSE06": 1.35, "DD-r²SCAN": 1.6, "HISS": 1.64, "r²SCAN": 0.8}, "emitted_light_eV": {"HSE06": 2.32, "DD-r²SCAN": 2.58, "HISS": 2.65, "r²SCAN": 1.71}, "its_width_at_0_K_eV": {"HSE06": 0.54, "DD-r²SCAN": 0.55, "HISS": 0.57, "r²SCAN": 0.52}, "absorbed_light_that_frees_the_carrier_eV": {"HSE06": 4.28, "DD-r²SCAN": 4.63, "HISS": 4.78, "r²SCAN": 3.51}, "doubts_on_the_cross_section": "In HSE06 the capture releases over three times its relaxation energy, where one vibration gives far too little, and other routes usually take over.", "direct_multiphonon_cross_section_at_300_K_cm²": {"HSE06": "under 1e-24", "DD-r²SCAN": "under 1e-24", "HISS": "under 1e-24", "r²SCAN": "under 1e-24"}, "in_HSE06": {"coupling_eV_per_u½Å": 0.019, "coupling_taken_at": "W_Hf–H_i(+2)", "Sommerfeld_factor_at_300_K": 0.0014}}, "agreement_between_methods": {"the_level_lies": {"in the gap's upper half": "HSE06, DD-r²SCAN, HISS and r²SCAN"}, "the_lower_barrier_on_the_curves_is": {"the electron's": "HSE06, DD-r²SCAN, HISS and r²SCAN"}, "the_electron's_capture_is": {"inverted": "HSE06, DD-r²SCAN, HISS and r²SCAN"}, "the_hole's_capture_is": {"inverted": "HSE06, DD-r²SCAN, HISS and r²SCAN"}, "range_of_λ_among_the_hybrids_as_percent_of_its_mean": 8}, "atoms_in_HSE06": {"orbital_that_takes_the_carrier": "By Löwdin's projections at x = 0.5 and one k-point, which can make like atoms differ, it has 68% on W1 (mostly d) and 7% on O2 (mostly p), and 1% on the half of the atoms that is furthest from the defect.", "bonds_and_near_distances_that_change_most_Å_from_+2_to_+1": ["O2–W1 1.916 → 2.054", "Hf5–O2 2.147 → 2.038", "O6–W1 2.040 → 2.126", "Hf3–O2 2.213 → 2.131", "O3–W1 1.939 → 2.019", "Hf4–O3 2.129 → 2.062"], "columns": "atom | place at x = 0, in Å from the defect's middle | move to x = 1, in Å | moments at x = 0 and 1, in μB | Bader charges likewise", "nearest_atoms": ["W1 | -0.58 -0.15 1.35 | -0.04 0.03 0.01 | 0.77 1.52 | 2.88 2.50", "H1 | 0.58 0.15 -1.35 | 0.01 -0.03 0.05 | 0.00 0.01 | 0.61 0.61", "O1 | 0.95 -0.61 -1.84 | 0.01 0.01 -0.01 | 0.00 0.00 | -1.33 -1.33", "O2 | 0.50 -1.57 0.65 | 0.06 -0.05 -0.04 | 0.02 0.07 | -1.26 -1.32", "O3 | 0.99 0.98 1.57 | 0.09 -0.02 0.00 | 0.03 0.05 | -1.28 -1.32", "O4 | 1.56 1.79 -1.01 | 0.01 0.01 -0.01 | 0.00 0.00 | -1.37 -1.37", "O5 | 0.13 -0.74 3.14 | 0.01 -0.02 0.00 | 0.02 0.03 | -1.29 -1.32", "O6 | -2.08 -1.19 2.25 | -0.08 -0.03 0.06 | 0.02 0.04 | -1.34 -1.37", "O7 | -1.15 1.30 -0.05 | -0.05 0.04 -0.06 | 0.04 0.05 | -1.36 -1.38", "O8 | -1.63 1.39 2.50 | -0.01 0.03 0.00 | 0.02 0.04 | -1.38 -1.38", "O9 | -1.70 -1.12 -0.27 | -0.02 0.00 0.01 | 0.01 0.03 | -1.36 -1.37", "Hf2 | 0.26 -0.06 -3.96 | 0.00 0.00 0.01 | 0.00 0.00 | 2.77 2.77", "Hf3 | -0.24 -2.36 -1.27 | 0.02 0.01 0.04 | 0.01 0.02 | 2.78 2.77", "Hf4 | 2.30 2.50 0.85 | -0.01 -0.02 0.01 | 0.01 0.01 | 2.79 2.77", "Hf5 | 2.32 -2.69 0.89 | -0.03 0.02 -0.02 | 0.01 0.02 | 2.78 2.77"]}, "curves_in_HSE06": {"columns": "x | Q in u½Å | the cell's energy in eV above its own minimum, of W_Hf–H_i(+2) | of W_Hf–H_i(+1). Brackets mark a point that the curve leaves out, as one charge's electrons are changing their state there or before it, and a dash one that wasn't obtained.", "points": ["-1.76 | -3.01 | 2.620 | –", "-1.32 | -2.26 | 1.417 | (3.573)", "-0.89 | -1.51 | 0.614 | 2.558", "-0.44 | -0.76 | 0.148 | 1.498", "0.00 | 0.00 | 0.000 | 0.711", "0.25 | 0.43 | 0.045 | 0.397", "0.50 | 0.85 | 0.176 | 0.175", "0.75 | 1.28 | 0.390 | 0.044", "1.45 | 2.47 | (1.385) | 0.138", "1.94 | 3.30 | (2.370) | 0.598", "2.44 | 4.16 | – | 1.400", "2.96 | 5.05 | – | 2.603"]}, "host_crystal": {"primitive_cell_Å": ["5.1136 0.0000 -0.0068", "0.0000 5.1816 0.0000", "-0.8647 0.0000 5.2237"], "supercell_matrix": [[-1, 2, -1], [1, 2, 1], [2, -1, -1]], "nearest_image_Å": 12.4, "means_over_directions_in_r²SCAN": {"optical_permittivity": 4.55, "static_permittivity": 17.6, "mean_longitudinal_optical_phonon_meV": 83}, "masses_of_one_band_and_valley_in_HSE06": {"electron": {"density_of_states": 1.6, "harmonic_mean": 1.3}, "hole": {"density_of_states": 3.1, "harmonic_mean": 2.7}}}, "notes_on_the_results": {"notes_with_values_in_HSE06_unless_they_name_another_method": ["This W_Hf–H_i(+1) lies 0.02 eV above the lowest that was found at that charge. The level between the two charges' lowest states is at 3.27 eV from the valence band's edge.", "In r²SCAN the search's lowest W_Hf–H_i(+1) had a net spin of 0 μB, but that method's values here are at HSE06's spin.", "In the search for starts this pair at +2 lay above its separated parts at every Fermi level, so there it isn't bound, and would last only while they can't move."]}, "run_times": ["HSE06 relaxation and search for lower electronic states in our DFT code, 3 runs (145 atoms): 41 to 45 s each on one H100.", "HSE06 in our DFT code: both charges' relaxations, the points of both curves, and the searches for lower electronic states (145 atoms): 322 s on one H100.", "HSE06 relaxation of the perfect supercell, and band edges in the primitive cell, in our DFT code (144 atoms): 19 s on one H200.", "HSE06 electron–phonon couplings with the band edges in our DFT code (145 atoms): 238 s on one H100.", "DD-r²SCAN in our DFT code: both charges' relaxations, the points of both curves, and the searches for lower electronic states (145 atoms): 371 s on one H100.", "DD-r²SCAN relaxation of the perfect supercell, and band edges in the primitive cell, in our DFT code (144 atoms): 17 s on one H200.", "HISS in our DFT code: both charges' relaxations, the points of both curves, and the searches for lower electronic states (145 atoms): 403 s on one H100.", "HISS relaxation of the perfect supercell, and band edges in the primitive cell, in our DFT code (144 atoms): 49 s on one H200.", "r²SCAN in our DFT code: both charges' relaxations, the points of both curves, and the searches for lower electronic states (145 atoms): 1,386 s on 32 vCPUs (Intel Xeon 6975P-C).", "r²SCAN relaxation of the perfect supercell, and band edges in the primitive cell, in our DFT code (144 atoms): 20 s on 32 vCPUs (AMD EPYC)."]}